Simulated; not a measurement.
{"formula": "Sn4SbTe3", "space_group": "I4/mmm", "property": "orbital make-up of the electronic states", "method": {"name": "r²SCAN+rVV10, with Löwdin's projections of the states", "program": "our DFT code", "known_error": "In our tests on 61 crystals, our DFT code and VASP agreed within 0.05 eV on a centre and 1 point on a share nine times in ten, but another choice of orbitals often changes a share by 10 to 60% of itself, and typically moves a centre by 0.1 eV, or by 0.3 for an early metal's d and 0.7 for a metal's p."}, "notes": ["Our DFT code projects the states on free atoms' orbitals, made orthogonal by Löwdin's method, and our own script averages over energy, so counts and shares are approximate.", "A shell's centre is the mean energy of the middle 80% of its filled states, over all its element's atoms, and its marks are the means around their 10% and 90% points. Its count includes its share of the bonds, so a formally empty shell has one too.", "Energies are from the Fermi level, and states are counted down to −17 eV. A shell may have gaps between its marks, so its centre is a mean and needn't be a level. Weight in a distant band can pull a mark far out, and the centre too.", "Densities of states are of both spins, and are converged to about 5%, except beside narrow peaks and in dips. Those at the Fermi level are averaged over about 0.1 eV, so beside a steep edge they take in its tail.", "The rest of the states lies in shells that aren't named, such as most elements' outer s, or in no orbital, as between the atoms.", "These states are calculated without spin–orbit coupling, which would split Sb 5p, Sn 5p and Te 5p."], "values": {"filled_shells": {"Sn 5s": {"electrons_per_atom": 1.8, "centre_eV": -6.44, "lower_mark_eV": -9.8, "upper_mark_eV": -1.2}, "Sn 5p": {"electrons_per_atom": 2.1, "centre_eV": null, "lower_mark_eV": null, "upper_mark_eV": -1.0}, "Sb 5s": {"electrons_per_atom": 1.7, "centre_eV": -9.18, "lower_mark_eV": -10.2, "upper_mark_eV": -4.8}, "Sb 5p": {"electrons_per_atom": 3.4, "centre_eV": -2.75, "lower_mark_eV": -7.1, "upper_mark_eV": -0.5}, "Te 5s": {"electrons_per_atom": 1.8, "centre_eV": -11.54, "lower_mark_eV": -12.5, "upper_mark_eV": -7.1}, "Te 5p": {"electrons_per_atom": 4.3, "centre_eV": -3.1, "lower_mark_eV": -6.6, "upper_mark_eV": -1.0}}, "states_at_the_fermi_level_per_eV_per_atom": 0.41, "mean_states_per_eV_per_atom_in_ranges_from_the_fermi_level": {"−1.5 to 0 eV": 0.46, "−0.3 to 0 eV": 0.43, "0 to 0.3 eV": 0.35, "0 to 1.5 eV": 0.35}, "shares_at_the_fermi_level_percent": {"Sb 5p": 27, "Te 5p": 26, "Sn 5p": 23, "Sn 5s": 19, "Te 5s": 2, "Sb 5s": 1, "the rest": 3}, "states_at_the_fermi_level_per_eV_per_atom_of_its_element": {"Sn 5s": 0.16, "Sn 5p": 0.19, "Sb 5s": 0.043, "Sb 5p": 0.86, "Te 5s": 0.018, "Te 5p": 0.28}}, "structure": {"cell": {"a": 6.233, "c": 12.616}, "sites": [["Sn", "4c", 0, 0.5, 0], ["Sn", "4e", 0, 0, 0.2428], ["Sb", "2a", 0, 0, 0], ["Te", "2b", 0, 0, 0.5], ["Te", "4d", 0, 0.5, 0.25]], "relaxed_in": "r²SCAN+rVV10", "starting_structure": "a calculated one from the Alexandria database"}, "ground_state": {"method": "r²SCAN+rVV10", "program": "our DFT code", "energy_above_hull_meV_per_atom": 22, "magnetic_order": "none"}, "notes_on_the_results": {"notes": ["Part of Sn 5p lies far down, among the s bands, which pull its lower mark down to −10.5 eV, and can pull its centre too, which comes out at −3.73 eV, so neither is given as a value.", "Within 1.5 eV of the Fermi level the density of states, per eV and atom and averaged over about 0.1 eV, is highest (0.76) at +1.35 eV. Within 1.5 eV of the Fermi level it is lowest (0.011) at +0.60 eV."]}, "run_times": {"this_property": ["Our DFT code, r²SCAN+rVV10 single point with density of states (8 atoms, 7×7×7 k-mesh, 12×12×12 k-mesh for the density of states): 31 s on 16 vCPUs (AMD EPYC)."]}}